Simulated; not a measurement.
{"formula": "Sc4Rh2Cu3", "space_group": "C2/m", "property": "optical response and colour of a metal", "method": {"name": "r²SCAN", "program": "dft", "known_error": "In our tests on 21 metals, its reflectance near 633 nm missed the measured one by 4 percentage points in the median, but by 19 to 28 in copper, TiN and AuAl₂, and in an earlier test by 38 in VN."}, "notes": ["The spectrum is that of independent particles, without local fields or spin–orbit coupling. The free electrons' damping isn't calculated, but taken as 0.1 eV. The transitions between bands are smeared by 0.1 eV, and their lifetimes, which would smooth peaks and dips, are left out.", "A reflectance is a flat surface's at normal incidence, and the colour is that of its mirror reflection in daylight. They and ε are means over polarisations. The film is free-standing and has that mean ε, and the sunlight is AM1.5G. The sphere is far smaller than the wavelength, and a value for a range is a mean over photon energy. The dip is the lowest clear local minimum from 390 to 750 nm, and its place is only rough.", "r²SCAN puts the filled d bands of Cu too high, so any transitions from them begin too low, in a true metal by some tenths of an eV.", "The lowest plasmon is taken as the first energy at which ε₁ rises through zero with an ε₂ under 2, or under 5 if that zero is sharp. The strongest peak of energy loss can lie far higher. Over 8 eV ε₁ often grazes zero, so the plasmon can be many eV wide, and another zero could have counted. Its energy hasn't been tested against measurement."], "values": {"unscreened_plasma_energy_of_free_electrons_eV": 3.44, "least_unscreened_plasma_energy_over_polarisations_eV": 3.09, "polarisation_of_plasmon_and_onset": "in the direction in which the crystal conducts best", "lowest_plasmon_eV": 12.39, "interband_onset_eV": null, "reflectance_percent": {"450 nm": 41, "550 nm": 43, "633 nm": 53, "650 nm": 55}, "permittivity_at_633_nm": {"ε1": -3.8, "ε2": 13}, "dip_in_reflectance": {"wavelength_nm": 510, "reflectance_percent": 39}, "interband_ε2": {"0.5 eV": 91, "0.75 eV": 57, "1 eV": 40, "1.25 eV": 28, "1.5 eV": 20, "2 eV": 12, "3 eV": 11, "5 eV": 11}, "plasmonic_quality_−ε1/ε2_at_633_nm": 0.3, "colour_CIELAB": {"L*": 73, "a*": 7, "b*": 4, "C*": 8}, "sunlight_absorbed_by_an_opaque_piece_percent": 42, "daylight_through_a_10_nm_film_percent": 38, "width_of_hyperbolic_range_eV": 0.0, "absorption_of_a_small_sphere_in_water_um2_per_um3": {"400 to 700 nm": 19, "700 to 1350 nm": 5.9}, "mean_interband_ε2_from_800_to_2500_nm": 44}, "structure": {"cell": {"a": 7.931, "b": 4.294, "c": 8.623, "beta": 95.21}, "sites": [["Sc", "4i", 0.025, 0, 0.3302], ["Sc", "4i", 0.34, 0, 0.1128], ["Rh", "4i", 0.3153, 0, 0.7807], ["Cu", "2a", 0, 0, 0], ["Cu", "4i", 0.3406, 0, 0.4698]], "relaxed_in": "r²SCAN", "starting_structure": "a calculated one from the Alexandria database"}, "ground_state": {"method": "r²SCAN", "program": "dft", "energy_above_hull_meV_per_atom": 101, "magnetic_order": "none"}, "notes_on_the_results": {"notes": ["The free electrons' plasma energy is 3.44 eV (4.0 at 24° from c, 3.2 at 29° from a and 3.1 along b). The plasmon is given for light polarised in the direction in which the crystal conducts best. That polarisation's ε₁ first rises through zero at 2.30 eV, but with an ε₂ of 10 that is too damped to count as a plasmon. The lowest zero that is sharp, or has little loss, is the plasmon at 12.39 eV.", "Up to 8 eV, the mean ε₂ of the transitions between bands has a local peak of 12 at 3.8 eV. For light polarised in the direction in which the crystal conducts best, the ε₂ of the transitions between bands is already over 1 at 0.3 eV, the lowest energy that is looked at, so no onset is given. A clear window, in which it stays under 1 just above the plasmon, is looked for only where the plasmon lies under 5 eV.", "At 633 nm, depending on the polarisation, the reflectance runs from 50 to 57%, a contrast of 7 points.", "The absorption of a small sphere of it in water has no strong, clear peak between 0.5 and 5 eV, but rises to 49 μm² per μm³ by 5 eV. The sphere's plasmon needs ε₁ near −3.5 and a small ε₂.", "From 4.20 eV to 4.53 eV, ε₁ is negative for one polarisation and positive for another, and that is the widest of several such stretches. But to count as hyperbolic it has to be larger in size than ε₂ in both, and no such range is 0.05 eV wide. Within that stretch it comes nearest at 4.31 eV, where ε is −0.66 + 12i at 7° from c and 0.65 + 12i nearly perpendicular to the bc plane."]}, "run_times": {"this_property": ["r²SCAN single point with independent-particle optics (9 atoms, 432 k-points, 216-point k-mesh for the optics, 144 bands, k·p interpolation between the k-points): 3.2 min on 4 vCPUs (Intel Xeon)."]}}